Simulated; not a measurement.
{"formula": "C10H14Cl2N4O7P2", "space_group": "C2/c", "property": "point defect", "of": {"defect": "C vacancy", "site": ["C", "8f", 0.1222, 0.1736, 0.4041]}, "method": {"name": "r²SCAN+rVV10 supercell at one k-point, searched from several starting structures in PBEsol, corrected for its size, and set against HSE06's band edges", "program": "VASP 6.6.1, with our DFT code for the band edges and the permittivity, and pydefect 0.10.1 for the correction"}, "notes": ["The remaining notes are on the crystal's structure and ground state.", "In a crystal of molecules, the gap in r²SCAN+rVV10 was typically 35 to 45% narrower than by G₀W₀ in our tests."], "caution": "Some of these results are doubtful; see the notes after them.", "structure": {"cell": {"a": 16.771, "b": 11.08, "c": 11.107, "beta": 129.59}, "sites": [["C", "8f", 0.1222, 0.1736, 0.4041], ["C", "8f", 0.123, 0.2126, 0.1937], ["C", "8f", 0.1276, 0.2993, 0.4312], ["C", "8f", 0.1315, 0.334, 0.2214], ["C", "8f", 0.1325, 0.3783, 0.3411], ["H", "8f", 0.1041, 0.0445, 0.2515], ["H", "8f", 0.1249, 0.0013, 0.4709], ["H", "8f", 0.119, 0.1731, 0.1008], ["H", "8f", 0.1096, 0.1125, 0.5664], ["H", "8f", 0.129, 0.3298, 0.5253], ["H", "8f", 0.1374, 0.475, 0.3605], ["H", "8f", 0.2277, 0.3175, 0.8852], ["P", "8f", 0.1023, 0.1914, 0.7986], ["O", "4e", 0, 0.7415, 0.25], ["O", "8f", 0.0682, 0.0935, 0.6807], ["O", "8f", 0.1573, 0.2962, 0.7824], ["O", "8f", 0.1662, 0.148, 0.9651], ["N", "8f", 0.1213, 0.0909, 0.4892], ["N", "8f", 0.1182, 0.1363, 0.2837], ["Cl", "8f", 0.1421, 0.4304, 0.1105]], "relaxed_in": "r²SCAN+rVV10", "starting_structure": "a measured one from the Crystallography Open Database"}, "values": {"host_band_gap_eV": 3.61, "stable_charges": [2, 0, -1], "further_charges_may_be_stable": true, "transition_levels": [{"charges": "+2/0", "above_valence_band_eV": 0.97, "below_conduction_band_eV": 2.64}, {"charges": "0/-1", "above_valence_band_eV": 2.5, "below_conduction_band_eV": 1.11}], "formation_energy_with_fermi_level_at_valence_band_top_eV": {"+2": -0.08, "+1": 0.93, "0": 1.86, "-1": 4.36, "-2": 8.59}, "formation_energy_with_fermi_level_in_mid_gap_eV": 1.86, "growth_for_these_energies": {"chemical_potentials_from_elements_at_0_K_eV": {"C": 0.0}, "in_equilibrium_with": ["the phases into which the crystal would decompose, in its place", "elemental C", "solid NH₄Cl from the Materials Project", "solid HPO₃ from our own calculations", "solid (NH₄)₄P₄O₁₂ from the Materials Project"]}, "unpaired_electrons": {"+2": 0, "0": 0, "-1": 1}, "capture_of_a_carrier": {"charge_before": -1, "captures": "hole", "zero_phonon_line_eV": 2.5, "relaxation_energy_eV": 0.66, "mean_phonon_energy_meV": 144, "huang_rhys_factor": null, "classical_barrier_to_nonradiative_capture_eV": 1.29, "emission_peak_if_radiative_eV": 1.84, "emission_width_at_300_K_eV": 0.73}}, "ground_state": {"method": "r²SCAN+rVV10", "program": "our DFT code", "energy_above_hull_meV_per_atom": 172, "magnetic_order": "none"}, "notes_on_the_results": {"notes": ["Charges from +2 to −2 were calculated, in a supercell of 78 atoms whose images lie 10.1 Å apart. There, at one mean-value k-point, away from Γ, VASP relaxed 18 defect structures with PBEsol, and then, with r²SCAN+rVV10, the best at each charge that the defect held. A relaxation stops, often at its first step in the second functional, once it is predicted to gain under 4 meV more in the first or 8 meV in the second, and that gain is counted. One that runs out of steps may have up to 50 meV left. The size correction (after Kumagai and Oba) uses a static permittivity of 3.9 to 4.7 by axis. Of the five sites that C has, only three were calculated.", "Aligned by the mean electrostatic potential, HSE06's valence-band top lies 0.40 eV below r²SCAN+rVV10's, and its conduction-band bottom 0.43 eV above r²SCAN+rVV10's, whose gap is 2.78 eV with the supercell's settings. Unless it is said below, a deep level stays put while those edges move, so its depth changes by that edge's shift.", "The level (+2/0) takes more than one electron at once, but there the charge +1 lies 0.04 eV higher, so near that a negative U isn't shown.", "At a charge of 0, one H atom nearby moves 1.5 Å towards the site, and then has 1 N at 1.08 Å, and one C and one N have formed a bond of 1.29 Å. At a charge of −1, with one unpaired electron and 71% of the atoms' spin on two N and one C, one H atom nearby moves 1.7 Å, into the empty site, and then has 1 N at 1.06 Å, and one C and one N have formed a bond of 1.33 Å. At a charge of +2, one H atom nearby moves 2.3 Å away from the site, and then has 1 O at 0.98 Å, while 2 other H atoms move 1.2 to 1.3 Å, and 7 atoms have between them formed 2 H–O bonds of 0.98 to 1.03 Å, 1 N–N bond of 1.32 Å and 1 C–N bond of 1.34 Å.", "By these energies the crystal can't form from Cl₂, H₂, N₂ and O₂ at 1000 K and 1 bar (−1.20 eV for Cl, −0.71 eV for H, −1.03 eV for N and −1.10 eV for O), so, of the growths that its competing phases allow, the one that needs the least of those gases is taken, whether or not it is the best. These energies put the crystal 171 meV per atom above its competing phases of other formulas, so it is taken as level with them, which narrows the chemical potentials' range or fixes them.", "At a charge of −1 the defect can capture a hole from the valence-band top, which frees 2.50 eV. The atoms then move, by 4.6 amu^½ Å in mass-weighted distance, and give 0.66 eV to phonons, so the emission peaks at 1.84 eV. Of that relaxation, 0.31 eV is the correction for the cell's size, mostly for the ions' polarisation beyond it. The motion and its forces are only those within the cell. By the forces that set off that motion, the phonons' mean energy is 144 meV, and so the Huang–Rhys factor is 4.6. That makes the band 0.73 eV wide at half its height in the cold, and 0.73 eV at 300 K. The two states' parabolas cross 1.3 eV up, which is the classical barrier to capture without light. Any error in HSE06's gap passes into these energies. Stiff modes rule the phonons' mean energy, and far softer ones the atoms' motion, so that Huang–Rhys factor can't be trusted. The hole is taken from its band's edge, though by this method it first traps itself in this crystal, by 0.47 eV, which would lower the zero-phonon line by as much. In our tests in GaN, this method's emission peaks were 0.15 to 0.9 eV too low.", "At a charge of −2 at least one starting structure didn't settle, or rearranged the whole cell, and is left out. It didn't settle on every site, so a lower one may have been missed.", "A separate search, for the crystal's doping limits, found this defect lower, with a formation energy at the valence-band top of 2.77 eV at a charge of −1 and 6.03 eV at −2, though perhaps on another site. So a stable charge or a level may be missing or wrong here.", "With the Fermi level less than 0.04 eV above the valence-band top its energy is below zero, so it would form until it had pushed the Fermi level back. No growth is in equilibrium with so unstable a crystal. Its own atoms' chemical potentials are on average 0.17 eV higher than those that are used, and one element's may be many times that, which would shift the formation energies, but not the levels.", "The size correction reaches 2.1 eV, so the energy at a charge of −2 is less sure. Only the nearest neighbours are listed, so longer bonds may be left out. HSE06 often makes so wide a gap too narrow, by a few tenths of an eV or, in the widest, by over 2 eV, so levels may lie further from one edge or both than is given, and one just inside the true gap may be missed. The edges' error also passes into the formation energies of charged states, and of those with a shallow or localised carrier."], "on_the_method": {"known_error": "This sort of defect wasn't checked systematically, but donors' levels deeper than 0.1 eV were 0.4 eV from measured ones on average, and anion vacancies' 0.6 eV; formation energies were 0.5 eV off for Schottky and Frenkel pairs, nearly all in halides, and a like calculation of neutral oxygen vacancies was 0.8 eV off."}}, "run_times": {"this_property": ["Our DFT code, r²SCAN single point, 2 runs (78 atoms): 9 s (16 k-points) and 25 s (60 k-points) on 16 vCPUs (Intel Xeon).", "Our DFT code, r²SCAN single point with band energies, 3 runs (78 atoms): from 20 s (3×3×3 k-mesh, bands at 4 k-points) to 31 s (16 k-points, bands at 25 k-points) on 16 vCPUs (Intel Xeon), summing to 77 s.", "Our DFT code, HSE06 single point with band energies (78 atoms, 16 k-points, bands at 1 k-point): 4.8 min on 32 vCPUs (Intel Xeon).", "Our DFT code, r²SCAN DFPT Γ-point phonons, permittivity and Born charges with their ground state (78 atoms, 24 k-points, further k-points of its own for the field's response): 9.4 min on 16 vCPUs (Intel Xeon).", "pydefect, finite-size charge corrections, 21 runs: 2 to 3 s each on 4 vCPUs, summing to 49 s.", "Its runs, timed or not, include those on the perfect crystal, and any on an element, but not those behind its hull of competing phases."]}}